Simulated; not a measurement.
{"material": "amorphous As₄₁Se₅₉", "family": "infrared chalcogenide glasses", "design": {"base": "Se", "second": "As", "second_percent": 41, "third": null, "third_percent": 0, "fourth": null, "fourth_percent": 0}, "nominal_atomic_percent": {"As": 41.0, "Se": 59.0}, "method": "One cell of this glass, which learned potentials quenched from the melt and DFT then relaxed. One cell's values scatter about the glass's. The melts were cooled under a load, which was chosen to bring six trial glasses near their measured densities. So fast a quench leaves more disorder than a real glass has, and the composition may really crystallise or unmix. VASP then calculated the cells in r²SCAN+rVV10 at one k-point, without spin. A cell counts as relaxed if no force is over 0.15 eV/Å. A learned potential proposes how the ions follow a strain or a field, and directions in which it slides are pinned. That can leave one cell's modulus a fifth too high. The moduli are Voigt's averages, an upper bound. Neighbours are counted within 0.4 Å of the sum of their covalent radii but not across four-membered rings, and their means are over the atoms. The mean bond length averages each kind of bond's median. The formation energy is from the elements' crystals and molecules, whose runs had their own cutoff and k-meshes, with no correction. The electrons' responses are plain r²SCAN's. The spectrum is of independent electrons on a finer mesh, with the empty bands raised by HSE06's shift. Tauc's line is fitted where α is 100,000 to 400,000 per cm. The index is at 1550 nm, from that spectrum alone. The index leaves out the defects' absorption, below the Tauc gap or under 0.25 eV in r²SCAN. A nearly gapless cell's index can be a fifth from the others'.", "check_against_measurements": {"summary": "Against measurements on chalcogenide films and glasses, this method's mean error, and its root-mean-square error in a change, were: density 3% low and 4% (32 cases, and 1 with no value); Young's modulus 14% low and 20% (32 cases); index 7% high and 11% (18 cases); dielectric constant κ 4% high and 24% (8 cases, and 2 with no value); Tauc gap 22% low and 29% (27 cases). Over amorphous materials of all sorts, they were 1% high and 2% for 50 bond lengths, and 1% high and 13% for 53 coordination numbers. Between like materials the Tauc gap did no better than predicting no change. There were too few cases to judge dielectric constant κ. No formation energy or thermal conductivity was compared.", "properties": {"density": {"bar": "met", "least_change_taken_as_resolved": "10%"}, "Young's modulus": {"bar": "missed, with an error in a change of 20%, against a bar of 13% and 44% for predicting no change", "least_change_taken_as_resolved": "22%"}, "refractive index": {"bar": "missed, with an error in a change of 11%, against a bar of 3.5% and 22% for predicting no change", "least_change_taken_as_resolved": "13%"}, "mean bond length": {"bar": "missed, with an error in a change of 2.7% among films, against a bar of 2% and 22% for predicting no change", "least_change_taken_as_resolved": "4%"}, "mean coordination number": {"bar": "missed, with an error in a change of 13% (15% among films), against a bar of 10% and 69% for predicting no change", "least_change_taken_as_resolved": "17%"}}, "failed": {"Tauc gap, between like materials": "an error in a change of 29%, against a bar of 9% and 24% for predicting no change"}}, "atoms_in_the_cell": {"As": 40, "Se": 58}, "density_g_per_cm3": 4.498, "youngs_modulus_gpa": 16.458, "mean_coordination": 2.429, "mean_bond_length_angstrom": 2.428, "formation_energy_ev_per_atom": -0.044, "bulk_modulus_gpa": 14.372, "shear_modulus_gpa": 6.286, "failures": [], "structure_from_the_learned_potential": {"cubic_cell_side_angstrom": 14.138, "positions_angstrom": {"As": [[7.449, 12.76, 8.284], [1.927, 2.197, 4.691], [10.261, 5.915, 13.588], [0.678, 1.674, 11.814], [13.637, 14.026, 2.178], [10.565, 2.56, 4.537], [1.824, 4.445, 10.017], [3.295, 0.908, 3.028], [0.151, 8.853, 8.901], [11.617, 9.601, 12.588], [3.967, 4.08, 7.164], [0.497, 0.182, 9.63], [3.01, 7.993, 3.132], [14.112, 3.383, 1.331], [12.37, 8.996, 6.258], [7.481, 13.497, 14.03], [4.922, 7.104, 5.635], [5.749, 13.535, 5.181], [7.054, 2.583, 9.804], [7.358, 5.277, 6.962], [0.062, 9.45, 3.68], [9.134, 13.924, 11.213], [5.592, 4.331, 0.854], [6.365, 10.143, 13.816], [8.4, 2.14, 2.043], [10.794, 4.545, 2.988], [2.736, 8.155, 10.604], [2.196, 5.055, 13.668], [10.903, 5.42, 10.444], [13.924, 11.967, 13.126], [3.787, 13.048, 10.191], [4.141, 1.616, 7.515], [12.677, 1.064, 7.136], [5.273, 6.574, 12.412], [3.222, 11.491, 13.109], [10.329, 10.836, 8.78], [7.18, 8.392, 3.24], [8.411, 11.081, 5.101], [9.305, 7.369, 10.283], [10.681, 8.593, 3.721]], "Se": [[13.821, 3.352, 10.391], [5.28, 4.173, 12.585], [3.515, 13.053, 4.421], [13.554, 10.702, 7.426], [3.531, 1.535, 9.802], [6.782, 13.776, 11.696], [12.297, 13.969, 9.209], [4.541, 6.672, 10.11], [13.221, 11.808, 1.317], [8.71, 7.533, 12.55], [12.985, 0.85, 12.888], [11.726, 3.287, 1.132], [8.203, 2.125, 4.455], [10.089, 9.159, 7.097], [3.304, 4.136, 1.515], [6.749, 7.62, 7.134], [1.501, 12.177, 9.737], [6.124, 2.014, 1.281], [9.311, 1.707, 9.73], [9.743, 4.109, 12.083], [1.851, 9.829, 2.098], [8.658, 4.528, 1.913], [3.684, 3.902, 4.791], [4.415, 10.628, 11.26], [13.229, 7.166, 7.548], [14.127, 3.256, 3.759], [9.185, 12.889, 6.592], [14.002, 9.492, 12.825], [6.331, 6.201, 3.856], [9.191, 7.842, 2.005], [6.583, 1.801, 7.571], [11.77, 11.975, 12.076], [1.703, 4.698, 7.622], [3.226, 7.208, 13.62], [0.821, 6.518, 10.709], [7.088, 12.367, 3.523], [9.53, 0.558, 13.486], [5.586, 11.9, 6.978], [4.88, 11.676, 0.76], [0.145, 13.191, 4.374], [8.452, 11.255, 0.137], [12.512, 8.43, 2.209], [10.344, 11.017, 3.66], [7.541, 4.952, 9.365], [5.962, 8.258, 1.205], [11.268, 8.954, 10.219], [8.013, 10.652, 9.413], [3.406, 13.805, 12.419], [1.77, 0.163, 1.357], [2.475, 8.784, 8.283], [0.349, 5.76, 0.901], [12.211, 6.384, 12.246], [1.139, 7.487, 4.586], [0.935, 0.97, 7.407], [4.411, 9.265, 4.715], [10.744, 3.781, 6.608], [9.648, 5.838, 6.34], [12.253, 13.402, 5.518]]}}, "structure_relaxed_by_dft": {"cubic_cell_side_angstrom": 14.09, "positions_angstrom": {"As": [[7.43, 12.754, 8.388], [1.992, 2.116, 4.637], [10.3, 5.905, 13.597], [0.588, 1.73, 11.708], [13.614, 13.938, 2.231], [10.476, 2.517, 4.601], [1.752, 4.385, 9.764], [3.305, 0.883, 2.894], [0.187, 8.88, 8.782], [11.528, 9.624, 12.555], [3.978, 4.017, 7.107], [0.429, 0.052, 9.642], [2.995, 8.028, 3.109], [0.042, 3.374, 1.362], [12.258, 8.947, 6.189], [7.435, 13.444, 14.009], [4.855, 7.142, 5.658], [5.763, 13.528, 5.184], [7.066, 2.581, 9.819], [7.313, 5.287, 6.937], [14.066, 9.443, 3.609], [9.143, 13.904, 11.226], [5.7, 4.416, 0.827], [6.343, 10.061, 13.788], [8.386, 2.15, 2.111], [10.841, 4.5, 3.037], [2.684, 8.111, 10.423], [2.253, 5.092, 13.628], [10.833, 5.335, 10.43], [13.91, 11.874, 13.124], [3.724, 12.961, 10.138], [4.139, 1.553, 7.496], [12.588, 0.972, 7.091], [5.226, 6.713, 12.302], [3.222, 11.407, 13.039], [10.303, 10.779, 8.797], [7.125, 8.393, 3.292], [8.429, 11.085, 5.178], [9.24, 7.31, 10.282], [10.609, 8.516, 3.694]], "Se": [[13.696, 3.304, 10.174], [5.261, 4.312, 12.526], [3.574, 12.996, 4.298], [13.462, 10.67, 7.322], [3.433, 1.491, 9.75], [6.766, 13.814, 11.667], [12.189, 13.802, 9.148], [4.511, 6.641, 9.982], [13.1, 11.748, 1.345], [8.665, 7.501, 12.544], [12.871, 0.914, 12.817], [11.755, 3.202, 1.192], [8.085, 2.272, 4.518], [9.982, 9.142, 7.079], [3.403, 4.427, 1.566], [6.72, 7.637, 7.13], [1.454, 12.004, 9.813], [6.138, 2.079, 1.25], [9.33, 1.739, 9.729], [9.695, 4.08, 12.142], [1.802, 9.875, 2.087], [8.722, 4.552, 1.955], [3.893, 3.67, 4.731], [4.486, 10.583, 11.211], [13.107, 7.146, 7.565], [0.091, 3.307, 3.794], [9.195, 12.907, 6.729], [13.898, 9.411, 12.812], [6.281, 6.184, 3.914], [9.085, 7.873, 1.971], [6.573, 1.769, 7.597], [11.799, 11.981, 11.977], [1.667, 4.61, 7.363], [3.132, 7.323, 13.449], [0.804, 6.465, 10.497], [7.146, 12.376, 3.562], [9.521, 0.533, 13.525], [5.63, 11.873, 6.985], [4.844, 11.619, 0.752], [0.19, 13.082, 4.392], [8.427, 11.208, 0.107], [12.418, 8.284, 2.167], [10.294, 10.961, 3.654], [7.493, 4.949, 9.35], [5.867, 8.225, 1.269], [11.23, 8.891, 10.214], [8.005, 10.632, 9.52], [3.414, 13.751, 12.361], [1.775, 0.012, 1.295], [2.49, 8.752, 8.083], [0.391, 5.749, 0.945], [12.197, 6.328, 12.183], [1.137, 7.565, 4.594], [0.873, 0.787, 7.397], [4.45, 9.3, 4.667], [10.711, 3.766, 6.661], [9.613, 5.814, 6.333], [12.186, 13.283, 5.416]]}}, "run_times": ["melt and quench on a learned NEP in LAMMPS, and an anneal on PET-MAD-S 1.6, 6 runs (98 to 102 atoms): 763 to 797 s each on 4 vCPUs (Intel Xeon).", "r²SCAN+rVV10 relaxation in VASP, 6 runs (98 to 102 atoms): 481 to 1,914 s each on 16 vCPUs (AMD EPYC, Intel Xeon).", "r²SCAN response to a field in VASP, 4 runs (98 to 102 atoms): 1,562 to 3,164 s each on 16 vCPUs (AMD EPYC, Intel Xeon).", "r²SCAN+rVV10 force constants in VASP, 4 runs (98 to 102 atoms): 420 to 850 s each on 16 vCPUs (AMD EPYC, Intel Xeon).", "r²SCAN+rVV10 elastic constants in VASP, with no result: 609 s on 16 vCPUs (Intel Xeon).", "HSE06 levels in VASP, 4 runs (98 to 102 atoms): 153 to 207 s each on 16 vCPUs (AMD EPYC, Intel Xeon).", "r²SCAN optical spectrum in VASP, 4 runs (98 to 102 atoms): 365 to 640 s each on 16 vCPUs (AMD EPYC, Intel Xeon).", "r²SCAN+rVV10 elastic constants in VASP, 5 runs (98 to 102 atoms): 801 to 1,197 s each on 16 vCPUs (AMD EPYC, Intel Xeon)."]}